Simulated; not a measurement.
{"formula": "La2Cu4InSn3", "space_group": "P-4m2", "property": "electric field gradients and quadrupole couplings", "method": {"name": "r²SCAN", "program": "dft", "known_error": "In our tests on 74 crystals, 83 quadrupole couplings of various elements lay typically 10% from the measured ones, and within 25% four times in five, though small ones can be far off."}, "notes": ["The gradients are for atoms at rest. Vzz is the tensor's principal value of largest size. A coupling is the size of eQVzz/h, for the isotope's tabulated quadrupole moment Q (Stone, IAEA, INDC(NDS)-0833, 2021). A site's number counts its element's sites in the structure's order.", "Spin–orbit coupling is left out, which can move the gradients at and beside In and Sn. In our tests it moved some heavy elements' by next to nothing, and Bi's in Bi₂Se₃ by over half."], "caution": "Some of these results are doubtful; see the notes after them.", "structure": {"cell": {"a": 4.461, "c": 10.735}, "sites": [["La", "2g", 0, 0.5, 0.2388], ["Cu", "1a", 0, 0, 0], ["Cu", "1b", 0.5, 0.5, 0], ["Cu", "2g", 0, 0.5, 0.6358], ["In", "1c", 0.5, 0.5, 0.5], ["Sn", "1d", 0, 0, 0.5], ["Sn", "2g", 0, 0.5, 0.8735]], "relaxed_in": "r²SCAN", "starting_structure": "a calculated one from the Alexandria database"}, "values": {"sites": {"La": {"Vzz_1e21_V_per_m2": 5.2, "asymmetry": 0.44, "isotope": "139La", "quadrupole_coupling_size_MHz": 25.9, "highest_NQR_line_MHz": 5.44}, "Cu1": {"Vzz_1e21_V_per_m2": -1.39, "asymmetry": 0.0, "Vzz_axis": "along c", "isotope": "63Cu", "quadrupole_coupling_size_MHz": 7.39, "highest_NQR_line_MHz": 3.7}, "Cu2": {"Vzz_1e21_V_per_m2": -1.33, "asymmetry": 0.0, "Vzz_axis": "along c", "isotope": "63Cu", "quadrupole_coupling_size_MHz": 7.09, "highest_NQR_line_MHz": 3.54}, "Cu3": {"Vzz_1e21_V_per_m2": -0.48, "asymmetry": 0.53, "Vzz_axis": "along c (towards a neighbouring Sn)", "isotope": "63Cu", "quadrupole_coupling_size_MHz": 2.53, "highest_NQR_line_MHz": 1.32}, "In": {"Vzz_1e21_V_per_m2": -13.0, "asymmetry": 0.0, "isotope": "115In", "quadrupole_coupling_size_MHz": 242, "highest_NQR_line_MHz": 40.4}, "Sn1": {"Vzz_1e21_V_per_m2": -14.9, "asymmetry": 0.0}, "Sn2": {"Vzz_1e21_V_per_m2": 2.8, "asymmetry": 0.07}}}, "ground_state": {"method": "r²SCAN", "program": "dft", "energy_above_hull_meV_per_atom": 0, "magnetic_order": "none"}, "notes_on_the_results": {"notes": ["At Cu3, a coarser mesh of k-points changes the gradient by 10%.", "By Löwdin's projections, Cu1's d orbitals hold 9.74 electrons, and dxy + dx²−y² − (dxz + dyz)/2 − dz² is +0.01, with z along the axis of Vzz; Cu2's d orbitals hold 9.74 electrons, and dxy + dx²−y² − (dxz + dyz)/2 − dz² is +0.01, with z along the axis of Vzz; Cu3's d orbitals hold 9.73 electrons, and dxy + dx²−y² − (dxz + dyz)/2 − dz² is 0.00, with z along the axis of Vzz. These counts move charge from anions to cations, so they compare only between sites with like neighbours, and to about 0.03 electron. A positive imbalance makes Vzz more positive, but uneven p orbitals, which aren't counted, often outweigh it.", "At La, In, Sn1 and Sn2, a coarser mesh of k-points may change the gradient by up to a quarter, or by 0.04 × 10²¹ V/m² where it is small."]}, "run_times": {"this_property": ["r²SCAN single point with electric field gradients (10 atoms, 1,960 k-points): 38 s on 16 vCPUs (AMD EPYC).", "r²SCAN single point with electric field gradients (10 atoms, 864 k-points): 65 s on 4 vCPUs (AMD EPYC).", "r²SCAN single point (10 atoms, 384 k-points): 46 s on 4 vCPUs (AMD EPYC).", "Together these used 18 vCPU-minutes."]}}